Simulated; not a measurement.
{"title": "HF breaking the last Si–N back bond of (*N)SiF₃, with H₂O as the proton's relay, on β-Si₃N₄(0001) with 6.0 F and 6.0 NH per nm² (after 2 HF)", "sort": "cleavage of the last back bond", "process": "chemical etching, by neutral molecules or atoms in a vacuum, with no ions, light or solvent", "equation": "(*N)SiF₃ + HF(g) + H₂O(g) → *NH + H₂O(g) + SiF₄(g)", "notation": "A star marks an atom that is bound to the rest of the solid, a dot a dangling bond, and (g) one molecule or atom in the gas.", "surface": "β-Si₃N₄(0001) with 6.0 F and 6.0 NH per nm². The surface had already been through (*N)₂(*NH)SiF + HF(g) → (*N)₂SiF₂···*NH₂. Then came (*N)₂SiF₂ + HF(g) → (*N)SiF₃ + *NH. Each earlier step gave the lowest such product that a search found, whatever its barrier.", "molecules": ["HF, hydrogen fluoride", "H₂O, water"], "series": [{"series": "A molecule breaks one of a surface atom's bonds (the etchant: HF; the surface: β-Si₃N₄(0001) with 6.0 F and 6.0 NH per nm²; the site: 1; the bond: to *N (a back bond); the atom's end groups: F₃; the atom's bonds to the solid: 1; the earlier steps: 2 × HF)", "what_changes": "the proton's relay", "here": "H₂O"}, {"series": "A molecule breaks one of a surface atom's bonds (the etchant: HF; the proton's relay: H₂O; the atom's end groups: F₃; the atom's bonds to the solid: 1; the earlier steps: 2 × HF; the kind of bond: one to the solid)", "what_changes": "the surface and its site", "here": "β-Si₃N₄(0001) with 6.0 F and 6.0 NH per nm²; site 1; (*N)SiF₃; bond to *N (a back bond)"}, {"series": "A molecule breaks one of a surface atom's bonds (the etchant: HF; the proton's relay: H₂O; the surface: β-Si₃N₄(0001) with 6.0 F and 6.0 NH per nm²; the site: 1; the atom's end groups at first: F; the kind of bond: one to the solid; the earlier steps' gas: HF)", "what_changes": "the number of earlier steps on that atom, and where an atom has unlike bonds the one that breaks", "here": "2, (*N)SiF₃, bond to *N (a back bond)"}, {"series": "A molecule breaks one of a surface atom's bonds (the etchant: HX; the proton's relay: H₂O; the surface: β-Si₃N₄(0001) with 6.0 X and 6.0 NH per nm²; the site: 1; the bond: to *N (a back bond); the atom's end groups: X₃; the atom's bonds to the solid: 1; the earlier steps: 2 × HX)", "what_changes": "the halogen X", "here": "F"}], "method": {"slab": "The slab was cut from the bulk crystal, with five atomic planes. Its lowest layers are held at the bulk's places, and their cut bonds are capped with H. Its top was annealed with the learned potential PET-MAD-S 1.6, and r²SCAN+rVV10 then chose among several forms. For this record DFT relaxed all but the 60 held atoms of the slab's 145 (Si₄₅N₆₀H₂₉F₁₁), in a periodic cell of 13.16 by 13.16 Å at 120° (1.50 nm²) that is 25 Å high. The cell's sides and the held atoms' places were set beforehand, with our DFT code, another plane-wave PAW code.", "dft": "Plane-wave PAW DFT in VASP 6.6.1, with a cutoff of 500 eV, the Γ point alone, Gaussian smearing of 0.01 eV and a dipole correction. Each gas is one molecule in a box, at the same cutoff. The PAW datasets are VASP's F_GW_new, H_GW, N_GW_new, O_GW_new and Si, whose projectors are applied in real space on slabs. Structures were converged on r²SCAN+rVV10's own forces, to 0.03 eV/Å unless a doubt says otherwise, by our optimiser, in which a learned potential only chooses the next point. Each energy is then a single point from a fresh start, with its total moment held at a whole number. Where a closed shell on a slab had orbitals that polarise easily, or a narrow gap, a start with opposed moments was tried too, and a triplet if that won, if the gap was narrow or, in r²SCAN+rVV10, if one atom had filled and empty levels close together. A molecule with a small gap was tried at other total moments. Other methods began from r²SCAN+rVV10's moments, and on a slab kept an open shell's total. The lowest state is given, and that search can miss a lower one. The values in HSE06-D3(BJ), rev-vdW-DF2 and RPBE are such single points on r²SCAN+rVV10's structures, and not those methods' own minima or saddles. RPBE has no dispersion term, so can put a state that dispersion binds, as it does a large adsorbed molecule, far too high. Short launches in RPBE start each run, seed its spins, and print the charges of r²SCAN+rVV10's orbitals, which they then hold still. Their energies and forces, of which VASP can warn, aren't used. HSE06's exact exchange is on VASP's coarser grid (PRECFOCK = Fast), which by an estimate puts about 1% of such cases off by 0.02 to 0.05 eV, or over 10% of a small value.", "search": "Paths were searched with the potential PET-MAD (PET-MAD-S 1.6, learned from r²SCAN without spin), with D3(BJ) added. From 1 choice of reacting atoms it relaxed 152 poses with the bonds half made, tried to climb from 2 of them to saddles, and drove the bonds from 16 other starts, and found 8 paths, repeats included. 3 of the lowest paths were then tried in DFT. The record gives one that runs downhill from the gas if there is one, and otherwise the lowest, preferring those without side reactions. Each saddle has a negative curvature in DFT, and was followed down on both sides. A lower path, or another reaction altogether, may exist. Any barrier between the gas and the path's start wasn't searched for in DFT. Beside those counts, a second search from 22 new starts, with another learned potential, offered DFT one further path. The lowest product was also sought by a second search, from new starts. Adsorbed forms were then sought again, by 350 relaxations on PET-MAD, this time also keeping those in which a proton passes to a base. Some began on the nearby NH₂ groups, which was only tried for hydrogen halides. DFT relaxed none of the new forms.", "clusters": "A value “on a cluster” is the slab's in HSE06-D3(BJ), plus the named method's less HSE06-D3(BJ)'s on H9F4NOSi3, which is cut from each structure around the reacting atoms, with H on its 6 cut bonds. A gas is its own cluster. Those runs are PySCF's, all-electron and scalar-relativistic (X2C), with density fitting and no counterpoise correction. The functionals are in x2c-TZVPPall with added diffuse functions, and the VV10 and rVV10 terms are evaluated on densities that were converged without them. CCSD(T) is on restricted Hartree–Fock orbitals in x2c-TZVPPall, with a frozen core, and without the empty natural orbitals that MP2 and HSE06 hardly fill. MP2 adds those orbitals and the step to x2c-QZVPPall with diffuse functions, without extrapolating. Whatever the cluster leaves out, such as most of a molecule's binding by dispersion, stays the hybrid's. As a test of the cut, the change from r²SCAN+rVV10 to HSE06-D3(BJ) in the barrier differs by 0.05 eV between cluster and slab, or 4% of that value. In six steps of deposition, ωB97M-V's values on a cluster lay a mean 0.07 eV (6%) from its values on the whole slab in our DFT code, mostly binding more, and 0.19 eV (25%) for one adsorption.", "zero_point_terms": "They are harmonic, from the vibrations of 12 atoms at and around the reacting bonds, with all the others held. DFT's are from central differences of 0.03 Å, which soften the turning of an X–H, so that a free H₂'s or HF's reads up to about 200i cm⁻¹. "}, "known_errors": ["Where 17 saddles from the same search were set against experiments, mostly for small molecules on silicon and metals, r²SCAN+rVV10's energy from the gas was off by 0.38 eV on average (70% of their mean size), and too low in 16. Against seven measured activation energies of eliminations from silanes, halodisilanes and germanes in the gas, r²SCAN+rVV10 with zero-point terms was off by 0.18 eV on average (8%), and missed our mark on the changes between like reactions (0.28 eV off, or about 100% of their mean size). On those molecules ωB97M-V (7%) and CCSD(T) (5%) met our marks. The highest step of one atom's removal didn't predict the measured activation energies of eight whole etches of Si and SiO₂, and missed our mark. Three of those, all by halogens or their atoms, had a stage for which no path to a stable product was found, and the other five were off by 0.8 eV on average (about 80%). These checks, and any counts of repeated searches, are from calculations in our DFT code, another code. The quickest 26 of 28 steps that were searched afresh in both codes had the same sort of outcome, though in one a search found only a part of the path. Their r²SCAN+rVV10 barriers and other energies differed by a mean 0.018 eV (under 2%), and by at most 0.05 eV but for two reaction energies (0.13 and 0.28 eV), whose searches probably found different products. The other 2 weren't compared.", "In a random 44 steps with a whole barrier, a harder search from another seed moved that by a mean 0.04 eV (3%), and lowered no highest saddle by over 0.05 eV, but in two it found only a barrier 0.3 or 0.5 eV (5 or 48%) higher. Of eight with a partial or stray path, it lowered one by 1.05 eV (75% of those barriers' mean). Of 11 with no barrier, it gave a saddle in one. ", "Energies are electronic ones, extrapolated to no smearing, with no zero-point, thermal or entropy terms and no spin–orbit coupling. They hold for this slab and coverage, and the slab's size wasn't varied for this case.", "A lower adsorbed form may still lie nearby. ", "A surface that earlier steps prepared may not be in its lowest form. "], "reacting_bonds": {"mechanism_searched": "The reacting Si atom gains F, and the N atom from which it parts gains H. The proton goes by way of H₂O, which takes it and gives up one of its own.", "site_and_mechanism": "by a relay", "bonds_to_form": ["Si85–F146", "O148–H147", "N94–H149"], "bonds_to_break": ["F146–H147", "O148–H149", "Si85–N94"]}, "outcome": "Two saddles were found on the path.", "values": [{"quantity": "barrier"}, {"quantity": "saddle's energy from the gas"}, {"quantity": "reverse barrier"}, {"quantity": "adsorption energy", "definition": "The energy of the adsorbed complex less that of the reactants apart. It's negative where the gas binds, before it reacts. Only places near the reacting sites were searched.", "eV": {"r²SCAN+rVV10": -1.13, "CCSD(T) on a cluster": -0.89, "HSE06-D3(BJ)": -0.96, "rev-vdW-DF2": -0.99, "RPBE": -0.36, "ωB97M-V on a cluster": -0.94}, "agreement": "The slab's 3 methods with dispersion agree on the sign, and span 0.17 eV, or 15% of r²SCAN+rVV10's value. RPBE, without dispersion, has the same sign as r²SCAN+rVV10.", "zero_point_term_to_add_eV": {"r²SCAN+rVV10": 0.17}}, {"quantity": "reaction energy", "definition": "The energy of the products apart less that of the reactants apart. It's negative where the step releases energy. The surface after was relaxed from this path's end, and may not be in its lowest form.", "eV": {"r²SCAN+rVV10": -0.77, "CCSD(T) on a cluster": -0.79, "HSE06-D3(BJ)": -0.72, "rev-vdW-DF2": -0.79, "RPBE": -1.35, "ωB97M-V on a cluster": -0.75}, "agreement": "The slab's 3 methods with dispersion agree on the sign, and span 0.07 eV, or 9% of r²SCAN+rVV10's value. RPBE, without dispersion, has the same sign as r²SCAN+rVV10.", "zero_point_term_to_add_eV": {"r²SCAN+rVV10": 0.08}}, {"quantity": "reaction energy before anything leaves", "definition": "The energy of the path's end less that of the reactants apart.", "eV": {"r²SCAN+rVV10": -1.61, "CCSD(T) on a cluster": -1.5, "HSE06-D3(BJ)": -1.45, "rev-vdW-DF2": -1.47, "RPBE": -1.25, "ωB97M-V on a cluster": -1.49}, "agreement": "The slab's 3 methods with dispersion agree on the sign, and span 0.16 eV, or 10% of r²SCAN+rVV10's value. RPBE, without dispersion, has the same sign as r²SCAN+rVV10.", "zero_point_term_to_add_eV": {"r²SCAN+rVV10": 0.18}}, {"quantity": "desorption energy of what leaves", "definition": "The energy of the products apart less that of the path's end. It includes the surface's relaxation afterwards, and no barrier to it was searched for.", "eV": {"r²SCAN+rVV10": 0.84, "CCSD(T) on a cluster": 0.7, "HSE06-D3(BJ)": 0.73, "rev-vdW-DF2": 0.68, "RPBE": -0.1, "ωB97M-V on a cluster": 0.74}, "agreement": "The slab's 3 methods with dispersion agree on the sign, and span 0.16 eV, or 19% of r²SCAN+rVV10's value. RPBE, without dispersion, has the opposite sign to r²SCAN+rVV10.", "zero_point_term_to_add_eV": {"r²SCAN+rVV10": -0.09}}], "notes": ["Where two minima follow each other on the path, the saddle between them wasn't located. They can differ in conformation or in bonding.", "A separate search over sites and conformers found no product of this equation alone that lies more than 0.05 eV below this path's."], "states": {"about": "All of these are r²SCAN+rVV10's, unless a key names another method. An atom's number is its place in the cell, and a bonded neighbour is any atom within about 1.3 times the sum of the covalent radii, which at a saddle can be a mere contact. Energies count from the surface before the step, with any arriving gas far away. An imaginary wavenumber is from DFT's curvature along a direction that the optimiser's model gave, so its size is roughly a lower limit. Stiff vibrations are the harmonic ones above 1300 cm⁻¹, of the atoms around the reacting bonds alone. A slab's gap and edges are those of the whole thin slab at its k-points, surface states and underside included, so they aren't the material's own. Where a molecule has no bound empty level, its LUMO is a state of its box. The dipole is the whole cell's, and is positive where its positive end is on top. Bader's charges are from VASP's smooth valence density, in basins that critic2 found, and in tests lay up to 0.23 e from those of our DFT code (about 6% of Si's, and 10% of H's). ", "in_order": [{"state": "the surface before the step", "is": "a minimum", "lengths_Å": {"Si85–N94": 1.7}, "bonded_neighbours_Å": {"Si85": "F133 1.57, F144 1.58, F142 1.59, N94 1.70", "N94": "Si85 1.70, Si91 1.74, Si88 1.75"}, "bader_charges_e": {"Si85": 3.23, "N94": -2.31}, "gap_eV": {"r²SCAN+rVV10": 4.62, "HSE06-D3(BJ)": 4.99}, "band_edges_from_the_vacuum_eV": {"r²SCAN+rVV10": {"highest_filled": -6.38, "lowest_empty": -1.76}, "HSE06-D3(BJ)": {"highest_filled": -7.04, "lowest_empty": -2.06}}, "dipole_e_Å": -1.03}, {"state": "the first arriving gas", "is": "a molecule of HF", "lengths_Å": {"F146–H147": 0.92}, "stiff_vibrations_per_cm": [4055], "bonded_neighbours_Å": {"F146": "H147 0.92", "H147": "F146 0.92"}, "bader_charges_e": {"F146": -0.77, "H147": 0.77}, "homo_lumo_gap_eV": {"r²SCAN+rVV10": 9.72, "HSE06-D3(BJ)": 10.73}}, {"state": "the second arriving gas", "is": "a molecule of H₂O", "lengths_Å": {"O148–H149": 0.96}, "stiff_vibrations_per_cm": [1629, 3778, 3882], "bonded_neighbours_Å": {"O148": "H149 0.96, H150 0.96", "H149": "O148 0.96"}, "bader_charges_e": {"O148": -1.25, "H149": 0.62}, "homo_lumo_gap_eV": {"r²SCAN+rVV10": 7.19, "HSE06-D3(BJ)": 7.95}}, {"state": "the adsorbed complex", "is": "a minimum off the path, the lowest that was found with the gas whole, which may lie at another site", "energy_eV": -1.13, "lengths_Å": {"O148–H147": 1.55, "F146–H147": 0.96, "O148–H149": 0.97, "H149–F144": 2.02, "F146–H131": 2.1}, "stiff_vibrations_per_cm": [1612, 3160, 3708, 3845], "bonded_neighbours_Å": {"H131": "N98 1.02", "F144": "Si85 1.60", "F146": "H147 0.96", "H147": "F146 0.96", "O148": "H150 0.96, H149 0.97", "H149": "O148 0.97"}, "bader_charges_e": {"H131": 0.52, "F144": -0.84, "F146": -0.8, "H147": 0.76, "O148": -1.29, "H149": 0.68, "sum over the atoms from the gas": 0.01}, "gap_eV": {"r²SCAN+rVV10": 4.61, "HSE06-D3(BJ)": 5.02}, "dipole_e_Å": -0.55}, {"state": "the path's start", "is": "a minimum", "energy_eV": -0.97, "lengths_Å": {"Si85–F146": 3.24, "O148–H147": 1.55, "N94–H149": 3.88, "F146–H147": 0.97, "O148–H149": 0.97, "Si85–N94": 1.69}}, {"state": "saddle 1", "is": "a saddle", "energy_eV": 0.06, "lengths_Å": {"Si85–F146": 1.75, "O148–H147": 1.04, "N94–H149": 1.55, "F146–H147": 1.39, "O148–H149": 1.1, "Si85–N94": 1.84}, "angles_deg": {"H147–F146–Si85": 113, "N94–Si85–F146": 93, "F146–H147–O148": 146, "H149–O148–H147": 91, "O148–H149–N94": 165, "Si85–N94–H149": 94}, "imaginary_wavenumber_per_cm": 366, "stiff_vibrations_per_cm": [1374, 1570, 1623, 1819, 2669, 3717], "bonded_neighbours_Å": {"Si85": "F133 1.60, F144 1.61, F142 1.66, F146 1.75, N94 1.84", "N94": "Si91 1.78, Si88 1.79, Si85 1.84", "F146": "Si85 1.75", "H147": "O148 1.04", "O148": "H150 0.97, H147 1.04, H149 1.10", "H149": "O148 1.10"}, "bader_charges_e": {"Si85": 3.25, "N94": -2.21, "F146": -0.82, "H147": 0.71, "O148": -1.27, "H149": 0.6}, "gap_eV": {"r²SCAN+rVV10": 4.59, "HSE06-D3(BJ)": 5.01}, "dipole_e_Å": -0.88}, {"state": "intermediate 1", "is": "a minimum", "energy_eV": -0.46, "lengths_Å": {"Si85–F146": 1.65, "O148–H147": 0.97, "N94–H149": 1.05, "F146–H147": 2.14, "O148–H149": 2.03, "Si85–N94": 1.92}}, {"state": "intermediate 2", "is": "a minimum", "energy_eV": -0.51, "lengths_Å": {"Si85–F146": 1.66, "O148–H147": 0.96, "N94–H149": 1.04, "F146–H147": 3.25, "O148–H149": 2.22, "Si85–N94": 1.91}}, {"state": "saddle 2", "is": "a saddle", "energy_eV": -0.36, "lengths_Å": {"Si85–F146": 1.62, "O148–H147": 0.97, "N94–H149": 1.05, "F146–H147": 2.28, "O148–H149": 1.88, "Si85–N94": 2.07}, "angles_deg": {"H147–F146–Si85": 123, "N94–Si85–F146": 84, "F146–H147–O148": 114, "H149–O148–H147": 98, "O148–H149–N94": 178, "Si85–N94–H149": 91}, "stiff_vibrations_per_cm": [1348, 1627, 2990, 3739, 3832], "bonded_neighbours_Å": {"Si85": "F144 1.59, F133 1.61, F146 1.62, F142 1.63, N94 2.07", "N94": "H149 1.05, Si88 1.82, Si91 1.83, Si85 2.07", "F146": "Si85 1.62", "H147": "O148 0.97", "O148": "H150 0.96, H147 0.97", "H149": "N94 1.05"}, "bader_charges_e": {"Si85": 3.26, "N94": -2.0, "F146": -0.84, "H147": 0.65, "O148": -1.27, "H149": 0.48}, "gap_eV": {"r²SCAN+rVV10": 4.61, "HSE06-D3(BJ)": 5.01}, "dipole_e_Å": -1.04}, {"state": "the path's end", "is": "a minimum", "energy_eV": -1.61, "lengths_Å": {"Si85–F146": 1.56, "O148–H147": 0.96, "N94–H149": 1.02, "F146–H147": 5.65, "O148–H149": 5.09, "Si85–N94": 3.22}, "stiff_vibrations_per_cm": [1604, 3459, 3746, 3847], "bonded_neighbours_Å": {"Si85": "F146 1.56, F133 1.56, F144 1.56, F142 1.57", "N94": "H149 1.02, Si91 1.71, Si88 1.71", "F146": "Si85 1.56", "H147": "O148 0.96", "O148": "H147 0.96, H150 0.96", "H149": "N94 1.02"}, "bader_charges_e": {"Si85": 3.29, "N94": -2.02, "F146": -0.83, "H147": 0.63, "O148": -1.26, "H149": 0.48}, "gap_eV": {"r²SCAN+rVV10": 4.62, "HSE06-D3(BJ)": 5.0}, "dipole_e_Å": -0.59}, {"state": "the surface after the step", "is": "a minimum", "lengths_Å": {"N94–H149": 1.01}, "stiff_vibrations_per_cm": [3559], "bonded_neighbours_Å": {"N94": "H149 1.01, Si91 1.70, Si88 1.70", "H149": "N94 1.01"}, "bader_charges_e": {"N94": -2.0, "H149": 0.47}, "gap_eV": {"r²SCAN+rVV10": 4.61, "HSE06-D3(BJ)": 4.99}, "band_edges_from_the_vacuum_eV": {"r²SCAN+rVV10": {"highest_filled": -6.07, "lowest_empty": -1.47}, "HSE06-D3(BJ)": {"highest_filled": -6.73, "lowest_empty": -1.74}}, "dipole_e_Å": -0.77}, {"state": "the first leaving gas", "is": "a molecule of H₂O", "lengths_Å": {"O148–H147": 0.96}, "stiff_vibrations_per_cm": [1631, 3777, 3881], "bonded_neighbours_Å": {"H147": "O148 0.96", "O148": "H150 0.96, H147 0.96"}, "bader_charges_e": {"H147": 0.61, "O148": -1.23}, "homo_lumo_gap_eV": {"r²SCAN+rVV10": 7.2, "HSE06-D3(BJ)": 7.96}}, {"state": "the second leaving gas", "is": "a molecule of SiF₄", "lengths_Å": {"Si85–F146": 1.56}, "bonded_neighbours_Å": {"Si85": "F144 1.56, F142 1.56, F133 1.56, F146 1.56", "F146": "Si85 1.56"}, "bader_charges_e": {"Si85": 3.3, "F146": -0.82}, "homo_lumo_gap_eV": {"r²SCAN+rVV10": 10.5, "HSE06-D3(BJ)": 11.51}}]}, "structures": {"about": "Positions in Å of the reacting groups and the atoms that hold them, with the vacuum along +z. The minima and saddles are r²SCAN+rVV10's. The slab is periodic in its plane, so two bonded atoms may be printed a cell apart.", "saddle 1": "Si85 1.99 2.94 15.15; Si88 4.00 4.01 13.07; Si91 1.14 5.19 13.06; N94 2.37 4.13 13.80; F133 0.57 2.30 15.56; F142 2.33 1.57 14.27; F144 3.36 2.79 15.98; F146 1.53 4.21 16.27; H147 2.39 5.31 16.23; O148 3.02 5.89 15.65; H149 2.83 5.25 14.77; H150 3.93 5.68 15.89", "saddle 2": "Si85 2.00 2.72 15.30; Si88 4.03 4.03 13.07; Si91 1.12 5.20 13.04; N94 2.36 4.10 13.80; F133 1.17 1.65 16.17; F142 2.25 1.58 14.15; F144 3.47 2.82 15.92; F146 1.22 3.94 16.00; H147 2.21 5.97 16.40; O148 2.93 6.18 15.79; H149 2.58 4.83 14.52; H150 3.71 5.76 16.17", "the path's end": "Si85 2.21 3.26 16.49; Si88 3.92 4.01 13.02; Si91 1.15 5.24 13.02; N94 2.24 3.97 13.35; F133 2.23 2.86 18.00; F142 3.31 2.41 15.76; F144 2.51 4.79 16.40; F146 0.80 2.90 15.91; H147 3.52 7.85 15.70; O148 4.06 7.28 15.13; H149 1.75 3.08 13.42; H150 4.09 6.42 15.57"}, "notes_on_the_results": {"doubts": ["The crystal's own narrow channels run straight through the slab, to its held back. Its lowest empty level lies at its back."]}, "run_times": ["search for the lowest product with the learned potential PET-MAD and D3(BJ), 5 runs (143 to 150 atoms): 277 to 757 s each on 16 vCPUs (AMD EPYC).", "relaxations with the learned potential PET-MAD and D3(BJ) (145 atoms): 640 s on 8 vCPUs (AMD EPYC).", "search for the step's paths with the learned potential PET-MAD and D3(BJ) (150 atoms): 6,054 s on 16 vCPUs (AMD EPYC).", "starts for a second search with the learned potential PET-MAD and D3(BJ) (150 atoms): 468 s on 8 vCPUs (AMD EPYC).", "searches for saddles and their ends with a learned potential, and not DFT (150 atoms): 313 s on one shared H100.", "single points on a second search's paths with the learned potential PET-MAD and D3(BJ) (150 atoms): 74 s on 4 vCPUs (AMD EPYC).", "first guesses at the step's saddles with the learned potential PET-MAD and D3(BJ) (147 atoms): 451 s on 16 vCPUs (AMD EPYC).", "relaxations with a learned potential, and not DFT (142 atoms): 27 s on one shared H100.", "checks of the proposed structures with the learned potential PET-MAD and D3(BJ) (147 atoms): 45 s on 8 vCPUs (AMD EPYC).", "search for adsorbed complexes with the learned potential PET-MAD and D3(BJ), 3 runs (150 atoms): 732 to 1,398 s each on 16 vCPUs (AMD EPYC, Intel Xeon).", "single points of a molecule or a capped cluster in HSE06-D3(BJ), ωB97M-V, r²SCAN+rVV10, in a triple-zeta basis, in PySCF, 10 runs (2 to 18 atoms): 10 to 145 s each on 8 vCPUs (AMD EPYC, Intel Xeon).", "CCSD(T) of a molecule or a capped cluster in a triple-zeta basis, with MP2 in a quadruple-zeta one, in PySCF, 5 runs (13 to 18 atoms): 199 to 1,161 s each on 16 vCPUs (AMD EPYC, Intel Xeon).", "CCSD(T) of a molecule or a capped cluster in a triple-zeta basis, with MP2 in a quadruple-zeta one, in PySCF, 5 runs (2 to 10 atoms): 6 to 35 s each on 8 vCPUs (AMD EPYC, Intel Xeon)."]}